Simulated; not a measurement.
{"formula": "InSe", "space_group": "R3m", "property": "point defect", "of": {"defect": "P on Se's site", "site": ["Se", "3a", 0, 0, 0.2832]}, "method": {"name": "HSE06 supercell at one k-point, with the atoms relaxed from where r²SCAN+rVV10 left them after a search in PBEsol, and corrected for its size, with r²SCAN+rVV10's changes of energy in a larger supercell of 128 atoms", "program": "VASP 6.6.1, with our DFT code for the band gap and the permittivities, and pydefect 0.10.1 for the correction", "known_error": "Only two deep acceptors' levels were checked, which were 0.06 and 0.13 eV deeper than measured; those tests had no larger supercell and no relaxation in the hybrid."}, "notes": ["Only the nearest neighbours are listed, so longer bonds may be left out. An element's sites are numbered in the order in which the structure lists them."], "caution": "Some of these results are doubtful; see the notes after them.", "values": {"host_band_gap_eV": 1.15, "stable_charges": [0, -1], "transition_levels": [{"charges": "0/-1", "above_valence_band_eV": null, "below_conduction_band_eV": null}]}, "structure": {"cell": {"a": 4.019, "c": 25.252}, "sites": [["In", "3a", 0, 0, 0], ["In", "3a", 0, 0, 0.1103], ["Se", "3a", 0, 0, 0.2832], ["Se", "3a", 0, 0, 0.4938]], "relaxed_in": "r²SCAN+rVV10", "starting_structure": "a calculated one from the Materials Project"}, "ground_state": {"method": "r²SCAN+rVV10", "program": "our DFT code", "energy_above_hull_meV_per_atom": 0, "magnetic_order": "none"}, "notes_on_the_results": {"notes": ["Charges from +1 to −1 were calculated, in a supercell of 48 atoms whose images lie 11.9 Å apart. There, at one mean-value k-point, away from Γ, VASP relaxed 18 defect structures with PBEsol, and then, with r²SCAN+rVV10, the best at each charge that the defect held. A relaxation stops, often at its first step in the second functional, once it is predicted to gain under 4 meV more in the first or 8 meV in the second, and that gain is counted. One that runs out of steps may have up to 50 meV left. The size correction (after Kumagai and Oba) uses a static permittivity of 7.6 to 10.7 by axis. Each of two sites of Se had its own search through the charges. The numbers here are for the site Se1, on which the defect costs least in r²SCAN+rVV10, to within 0.05 eV, at a charge of 0.", "VASP then relaxed the perfect cell and three of the defect's structures in HSE06, on the same lattice but without dispersion forces. The perfect cell's atoms moved by up to 0.03 Å, which gained 0.04 eV, and the defect's structures were given the same moves beforehand. The valence-band top is the perfect cell's highest level, moved by r²SCAN's step from its k-point to the true top, and the gap of 1.1 eV is HSE06's by our DFT code.", "A carrier is widely spread in the hybrid. In so small a cell its exchange with itself and the size correction then make its level too deep, so that isn't settled. In our tests such acceptors came out 0.15 to 0.35 eV deeper than measured.", "With r²SCAN+rVV10, VASP also relaxed the states that are stable or nearly so in a larger supercell, of 128 atoms whose images lie 16.1 Å apart, and corrected them likewise. That changed their energies by +0.15 eV at 0 and +0.02 eV at −1. HSE06 wasn't run in that cell, and its energies at those charges are given the same changes. A still larger cell might move a level by up to as much again, either way.", "As the Fermi level rises through the gap, the defect's charge goes from 0 to −1. (0/−1) isn't settled, and came out 0.17 eV above the valence-band top and 0.98 eV below the conduction-band bottom. No positive state was found to be stable in the gap.", "Counting from the valence-band top, the study from r²SCAN+rVV10's energies, in the same gap, has (0/−1) at 0.05 eV.", "At a charge of −1, it has 3 In at 2.52 Å, where Se had 3 In at 2.63 Å. At a charge of 0, with one unpaired electron, it has 3 In at 2.51 Å, where Se had 3 In at 2.63 Å.", "The defect's own relaxation in HSE06 gained 0.02 eV at +1, 0.01 eV at 0 and 0.00 eV at −1. At a charge of 0 a carrier has a wide orbital, which in so small a cell gains up to 0.09 eV too much by exchange with itself, so it may be bound that much less.", "The following capture's numbers are only for information, and aren't settled, since its level isn't. At a charge of 0 the defect can capture an electron from the conduction-band bottom, which frees 0.98 eV. The atoms then move, by 1.8 amu^½ Å in mass-weighted distance, and give 0.09 eV to phonons, so the emission peaks at 0.89 eV. Of that relaxation, 0.04 eV is the correction for the cell's size, mostly for the ions' polarisation beyond it. The motion and its forces are only those within the cell. They relax too little within the cell for the phonons' energy to be told from noise, but by a classical estimate the band is 0.16 eV wide at half its height at 300 K. As it came, that energy is 20 meV, for a Huang–Rhys factor of 4.8, which is only for information. The two states' parabolas cross 2.1 eV up, which is the classical barrier to capture without light. Any error in HSE06's gap passes into these energies.", "The levels on the other site are only for information, and are from r²SCAN+rVV10's energies in the first supercell, counted from HSE06's valence-band top. On Se2 it costs 0.01 eV more in mid-gap, and has (0/−1) shallow, about 0.04 eV from the valence-band top by a hydrogen-like model.", "The remaining notes are on the crystal's structure and ground state.", "At its size, the gap in r²SCAN+rVV10 is typically 20 to 40% too narrow, by our tests, and can be under half the real one."]}, "run_times": {"this_property": ["Our DFT code, r²SCAN single point, 2 runs (4 atoms): 4 s (100 k-points) and 9 s (392 k-points) on 4 vCPUs (AMD EPYC).", "Our DFT code, r²SCAN single point with band energies, 3 runs (4 atoms): from 7 s (196 k-points, bands at 4 k-points) to 11 s (242 k-points, bands at 150 k-points) on 4 vCPUs (AMD EPYC), summing to 26 s.", "Our DFT code, HSE06 single point (4 atoms, 196 k-points): 27 s on 16 vCPUs (AMD EPYC).", "Our DFT code, r²SCAN DFPT Γ-point phonons, permittivity and Born charges with their ground state (4 atoms, 242 k-points, further k-points of its own for the field's response): 24 s on 16 vCPUs (AMD EPYC).", "pydefect, finite-size charge corrections, 21 runs: 2 to 3 s each on 4 vCPUs, summing to 52 s.", "Its runs, timed or not, include those on the perfect crystal, and the semilocal search for the defect's structures."]}}